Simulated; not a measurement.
{"formula": "CsGdSiS4", "space_group": "P2_12_12_1", "property": "Mössbauer parameters", "of": {"nucleus": "155Gd"}, "method": {"name": "r²SCAN+rVV10", "program": "dft", "known_error": "In our tests its isomer shifts missed 17 measured ones by 0.02 mm/s on average, of a range of 0.7."}, "notes": ["The parameters are for atoms at rest. Velocities are for the γ ray of 86.5 keV. The coupling is eQVzz, for the ground level's tabulated quadrupole moment Q of +1270 mb (Stone, IAEA, INDC(NDS)-0833, 2021).", "The isomer shift is against a source in SmPd₃, from the density at the nucleus by a straight line that is fitted to the measured shifts of 17 sites. Thirteen of those sites are in closely related silicides, and none is in an oxide. In our tests on three metals, Vzz was 0.4 to 1.6 times the measured one.", "Spin–orbit coupling is left out, which can move the gradients at and beside Gd. In our tests it moved some heavy elements' by next to nothing, and Bi's in Bi₂Se₃ by over half.", "The gradients are those of the magnetic state, whose order, uneven filling of the orbitals or slight distortion can give a site a gradient or an asymmetry that the structure's symmetry forbids.", "Where the asymmetry is near 1, the signs and Vzz's axis say little.", "The remaining notes are on the crystal's structure and ground state.", "The gap in r²SCAN+rVV10 is typically 20 to 30% too narrow, by our tests.", "r²SCAN+rVV10 can choose the wrong magnetic order, or give one to a crystal that really has none."], "caution": "The crystal's structure or ground state is in some doubt; see the notes after the results.", "structure": {"cell": {"a": 6.348, "b": 6.689, "c": 17.59}, "sites": [["Cs", "4a", -0.0025, 0.01, 0.032], ["Gd", "4a", 0.2076, 0.5178, 0.7279], ["Si", "4a", 0.2106, 0.0193, 0.3343], ["S", "4a", 0.0531, 0.515, 0.0939], ["S", "4a", 0.0682, 0.748, 0.8553], ["S", "4a", 0.1052, 0.2457, 0.8465], ["S", "4a", 0.1134, 0.0696, 0.2205]], "relaxed_in": "r²SCAN+rVV10", "starting_structure": "a measured one from the Crystallography Open Database"}, "values": {"sites": {"Gd": {"isomer_shift_mm_per_s": 0.56, "quadrupole_coupling_mm_per_s": -3.37, "Vzz_1e21_V_per_m2": -7.65, "asymmetry": 0.81, "Vzz_axis": "at 53° to its shortest bond (to S)"}}}, "ground_state": {"method": "r²SCAN+rVV10", "program": "dft", "energy_above_hull_meV_per_atom": 0, "magnetic_order": "antiferromagnetic", "kind_of_order_is_decided_in_this_method": false}, "notes_on_the_results": {"notes": ["No hyperfine field is given, since in our tests at Eu and Gd its contact part was 3 to 8 times the whole measured field.", "The remaining notes are on the crystal's structure and ground state.", "Learned potentials relaxed some other structures of this formula and put them higher, and DFT didn't calculate them, so one may still be lower.", "The magnetic order is undecided, since the lowest states are too close to rank with confidence.", "The gap depends on the order: in r²SCAN+rVV10 and on the same k-points, another state, with a net moment of 3.5 μB per formula unit, has a gap that is 0.07 eV narrower."]}, "run_times": {"this_property": ["r²SCAN+rVV10 single point with electric field gradients (28 atoms, 60 k-points, spin-polarised): 2.1 min on 16 vCPUs (AMD EPYC)."]}}